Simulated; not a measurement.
{"formula": "NbFe5Al4", "space_group": "P4/mmm", "property": "magnetocrystalline anisotropy and orbital moments", "method": {"name": "r²SCAN with spin–orbit coupling, in the projected form, by second variation, summed by tetrahedra", "program": "dft", "known_error": "On 20 ferromagnetic metals in our tests, given their measured structures and orders, it had the measured easy direction for 16 and the anisotropy constant within a factor of two for 10, but another order can reverse its sign. r²SCAN has no unique form for spins that can tilt. On 60 random magnets with small cells, in the DFT code but with smearing, older PAW data and coarser k-meshes, the spin–orbit part in its multicollinear form, which we trust less, differed from the projected form's by a median of 21%, and had the other sign for 6. In the projected form, second variation came within 10% of self-consistent runs for 56 of the 58 of those that had both."}, "notes": ["In the calculated order, spins are parallel out to 2.63 Å, and opposed in all of the Fe2–Fe3 pairs at 2.83 Å and in none of the Fe2–Fe2 pairs at 3.01 Å. An element's sites are numbered as they come in the structure. The real crystal's pattern can be another.", "The anisotropy is for 0 K, and includes the dipolar energy. We haven't tested the orbital moments against measurements.", "The remaining notes are on the crystal's structure and ground state.", "r²SCAN puts the magnetic metals Cr, Fe and Co too low in energy beside many of their compounds, so one that has been made can seem unstable, most of all where that element is among its competing phases.", "r²SCAN can give a metal moments that are too large, or that the real one lacks, and can choose the wrong order."], "caution": "The crystal's structure or ground state is in some doubt; see the notes after the results.", "values": {"anisotropy_constant_MJ_per_m3": 0.64, "anisotropy_energy_meV_per_magnetic_atom": 0.1, "easy_axis": "a", "hard_axis": "b", "direction_is_clear_of_the_k_point_error": true, "orbital_moments_μB": {"spins along a": {"Fe1": 0.055, "Fe2": 0.037, "Fe3": 0.068}, "spins along c": {"Fe1": 0.043, "Fe2": 0.033, "Fe3": 0.055}}}, "structure": {"cell": {"a": 3.04, "c": 13.925}, "sites": [["Nb", "1a", 0, 0, 0], ["Fe", "1d", 0.5, 0.5, 0.5], ["Fe", "2h", 0.5, 0.5, 0.1079], ["Fe", "2h", 0.5, 0.5, 0.3111], ["Al", "2g", 0, 0, 0.2074], ["Al", "2g", 0, 0, 0.4035]], "relaxed_in": "r²SCAN", "starting_structure": "a calculated one from the Alexandria database"}, "ground_state": {"method": "r²SCAN", "program": "dft", "energy_above_hull_meV_per_atom": 131, "magnetic_order": "antiferromagnetic"}, "notes_on_the_results": {"notes": ["Spin–orbit coupling is added to the collinear state by second variation. In r²SCAN the spin moments within atomic spheres are Fe1 ±2.14, Fe2 ±1.66, Fe3 ±2.20 μB.", "The easiest direction is a. Spins along c cost 0.103 meV per magnetic atom more, and along b, the hardest, 0.183. The barrier between the first two is K = 0.64 MJ/m³, to within about 0.02 from the k-points and how they are summed. The order has less symmetry than the crystal, and this is for the domain whose spins are reversed by the shortest step along b and kept by that along a.", "In meV per magnetic atom, the energy along c less that along a is made of +0.093 from spin–orbit coupling in second variation with smearing, +0.002 from removing the smearing and +0.007 from the dipolar fields between the atoms (without a sample's shape). Half the change in each element's spin–orbit energy is Nb −0.008, Fe +0.102, Al −0.002. That splits what two elements cause together equally between them, and would add up to the first part if second order were exact.", "Orbital moments are means over a site's atoms, projected on orthogonalised (Löwdin) atomic orbitals, in second variation, and positive where parallel to the atom's spin.", "The dipolar part is summed over the spin density of the run without spin–orbit coupling. It leaves out each atom's field on itself, taking an atom to be all the points that lie nearest to it. With touching spheres as the atoms, it would be +0.006 meV per magnetic atom, in place of +0.007.", "In its projected form, r²SCAN sees the spin density only along the direction that is being tested, so a tilt of the spins away from that direction has no exchange field.", "The finest k-mesh has 1,728 points. The directions' energies are summed on it by tetrahedra, which have no smearing but converge more slowly with the k-mesh. The density, the spin and orbital moments and the elements' shares have a Gaussian smearing of 0.1 eV. The PAW data and the cutoff, of 561 eV, are the defaults of the DFT code.", "The remaining notes are on the crystal's structure and ground state.", "In its magnetic order, a distortion strains the crystal by up to 1.9%, which is averaged out in the structure that is given."]}, "run_times": {"this_property": ["r²SCAN single point (20 atoms, 216 k-points, spin-polarised): 50 s on 8 vCPUs (Intel Xeon).", "NumPy and SciPy, dipolar sum over the spin density: 11 s on 8 vCPUs (Intel Xeon).", "r²SCAN single point with force-theorem magnetic anisotropy, continued from the converged state (20 atoms, 216 k-points, 1,728-point k-mesh for the non-self-consistent bands, spin-polarised): 7.9 min on 8 vCPUs (Intel Xeon).", "Together these used 71 vCPU-minutes."]}}